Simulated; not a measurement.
{"formula": "Sc4HfAl2", "space_group": "R-3m", "property": "plasma frequency and Fermi velocity", "method": {"name": "r²SCAN", "program": "The DFT code and BoltzTraP2 26.3.1", "known_error": "In our tests on 28 metals, its plasma frequencies missed the measured ones by 13% in the median and were mostly too high, most of all in the magnets Fe and FeSn, at 1.7 and 2.6 times the measured."}, "notes": ["BoltzTraP2 interpolated the bands from 515 irreducible k-points. The sums over the Fermi surface are at 300 K, without spin–orbit coupling. The plasma frequency is Drude's, unscreened. All electrons are taken to have one mean free path λ, which isn't calculated. Correlations that make electrons heavier are left out.", "These are the figures of the magnetic order that is given, and can change much with that order."], "caution": "The crystal's structure or ground state is in some doubt; see the notes after the results.", "structure": {"cell": {"a": 4.853, "c": 22.09}, "sites": [["Sc", "6c", 0, 0, 0.1349], ["Sc", "6c", 0, 0, 0.407], ["Hf", "3a", 0, 0, 0], ["Al", "6c", 0, 0, 0.2713]], "relaxed_in": "r²SCAN", "starting_structure": "a calculated one from the Alexandria database"}, "values": {"plasma_frequency_eV": 1.96, "rms_fermi_velocity_1e5_m_per_s": 1.85, "resistivity_times_mean_free_path_1e-16_ohm_m2": 25.9, "lowest_plasma_frequency_eV": 1.6, "highest_plasma_frequency_eV": 2.12, "resistivity_times_mean_free_path_along_best_axis_1e-16_ohm_m2": 21.6, "resistivity_times_mean_free_path_along_worst_axis_1e-16_ohm_m2": 42.4}, "ground_state": {"method": "r²SCAN", "program": "dft", "energy_above_hull_meV_per_atom": 88, "magnetic_order": "antiferromagnetic"}, "notes_on_the_results": {"notes": ["The plasma frequency is 2.12 eV in the ab plane and 1.60 along c, with a root mean square of 1.96. On their own k-mesh, these sums have 0.92 states per eV and atom at the Fermi level.", "The resistivity times λ is 21.6 × 10⁻¹⁶ Ω m² in the ab plane and 42.4 along c, with a harmonic mean of 25.9.", "The remaining notes are on the crystal's structure and ground state.", "Only some starts reach its moments, and DFT often gives such a metal moments that the real one lacks, so this one's may not be real."]}, "run_times": {"this_property": ["r²SCAN single point with band energies, 7 runs (14 atoms, 392 k-points, spin-polarised): from 26 s (bands at 88 k-points) to 2.4 min (bands at 320 k-points) on 16 vCPUs, summing to 9.2 min.", "BoltzTraP2, band interpolation and Boltzmann transport, 4 runs (14 atoms, 20 bands): from 6 s (42 irreducible k-points) to 12 s (515 irreducible k-points) on 4 vCPUs (Intel Xeon), summing to 33 s.", "Together these used 2.5 vCPU-hours."]}}